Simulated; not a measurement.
{"formula": "SrMoSbO6", "space_group": "P-31c", "property": "effective masses", "method": {"name": "r²SCAN+U without spin–orbit coupling or phonons, as the bare bands' conductivity masses, averaged over each edge's carriers at 300 K", "program": "The DFT code and BoltzTraP2 26.3.1"}, "notes": ["A carrier's mass is the harmonic mean over directions.", "The distance to the next band is the least at one k-point, among the states within 0.1 eV of the edge.", "The masses are averaged over magnetic domains.", "Spin–orbit coupling on its heavy atoms can change the masses markedly.", "The moments are held in their order, which a real crystal may have lost at 300 K. Another order, even of nearly the same energy, can halve or double a heavy mass.", "Values are capped at 50 mₑ. A heavier mass is only rough, and the interpolation's noise can make it far too light.", "These masses can depend strongly on the U, and with the same U two codes differed by a quarter in one of our tests. Real carriers in such a crystal may hop as small polarons, which are left out.", "The remaining notes are on the crystal's structure and ground state.", "The gap in r²SCAN+U may be too narrow, but a U on Mo or W can also open a gap in a crystal that is really a metal.", "r²SCAN+U can choose the wrong magnetic order, or give one to a crystal that really has none.", "A U can give moments to a compound with one d electron that really has none, as it does the metal SrVO₃, and VO₂, whose ions really pair."], "caution": "Some of these results are doubtful; see the notes after them.", "values": {"electron_mass_mₑ": 7.2, "electron_masses_by_direction_mₑ": {"in the ab plane": 4.9, "along c": "over 50"}, "electron_density_of_states_mass_mₑ": 9.7, "effective_density_of_conduction_states_at_300_K_per_cm3": 7.6e+20, "distance_to_the_next_conduction_band_of_its_spin_eV": 0.0, "hole_mass_mₑ": 5.4, "hole_masses_by_direction_mₑ": {"in the ab plane": 3.7, "along c": "over 50"}, "hole_density_of_states_mass_mₑ": 8.5, "effective_density_of_valence_states_at_300_K_per_cm3": 6.2e+20, "distance_to_the_next_valence_band_of_its_spin_eV": 0.0}, "structure": {"cell": {"a": 5.324, "c": 10.585}, "sites": [["Sr", "2b", 0, 0, 0], ["Mo", "2c", "1/3", "2/3", 0.25], ["Sb", "2d", "2/3", "1/3", 0.25], ["O", "12i", 0.0013, 0.3878, 0.1464]], "relaxed_in": "r²SCAN+U (U = 2.7 eV on Mo)", "starting_structure": "a calculated one from the Alexandria database"}, "ground_state": {"method": "r²SCAN+U", "program": "dft", "energy_above_hull_meV_per_atom": 89, "magnetic_order": "antiferromagnetic"}, "notes_on_the_results": {"notes": ["Electrons: 4.93 mₑ in the ab plane and 120 along c, with a harmonic mean of 7.24. Their density-of-states mass, with all bands and valleys, is 9.75 mₑ. At the edge's own wavevector, the next band of its spin lies 0.02 eV higher. Among the states within 0.1 eV of the edge, that vertical distance falls to zero.", "Holes: 3.66 mₑ in the ab plane and 120 along c, with a harmonic mean of 5.40. Their density-of-states mass, with all bands and valleys, is 8.46 mₑ. At the edge's own wavevector, the next band of its spin lies 0.03 eV lower. Among the states within 0.1 eV of the edge, that vertical distance falls to zero.", "The magnetic cell is twice as large as the crystal's primitive cell. That folds the bands, so the next band can be the same one, brought from another wavevector."], "on_the_method": {"known_error": "We have no test on magnets or on bands as narrow as its electrons' and holes', whose masses depend strongly on the functional and the U, and whose real carriers often hop as small polarons."}}, "run_times": {"this_property": ["r²SCAN+U single point with band energies, 6 runs (36 atoms, 96 k-points, spin-polarised): from 37 s (bands at 1 k-point) to 3.2 min (bands at 320 k-points) on 16 vCPUs (AMD EPYC), summing to 11 min.", "BoltzTraP2, band interpolation and Boltzmann transport (36 atoms, 12 bands, 231 irreducible k-points): 4 s on 4 vCPUs (AMD EPYC).", "Together these used 3.0 vCPU-hours."]}}